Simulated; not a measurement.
{"formula": "Ca3Pd2Au2", "space_group": "C2/m", "property": "plasma frequency and Fermi velocity", "method": {"name": "r²SCAN", "program": "The DFT code and BoltzTraP2 26.3.1", "known_error": "In our tests on 28 metals, its plasma frequencies missed the measured ones by 13% in the median and were mostly too high, most of all in the magnets Fe and FeSn, at 1.7 and 2.6 times the measured."}, "notes": ["BoltzTraP2 interpolated the bands from 988 irreducible k-points. The sums over the Fermi surface are at 300 K, without spin–orbit coupling. The plasma frequency is Drude's, unscreened. All electrons are taken to have one mean free path λ, which isn't calculated. Correlations that make electrons heavier are left out."], "values": {"plasma_frequency_eV": 4.66, "rms_fermi_velocity_1e5_m_per_s": 6.97, "resistivity_times_mean_free_path_1e-16_ohm_m2": 16.7, "lowest_plasma_frequency_eV": 4.11, "highest_plasma_frequency_eV": 5.09, "resistivity_times_mean_free_path_along_best_axis_1e-16_ohm_m2": 14.2, "resistivity_times_mean_free_path_along_worst_axis_1e-16_ohm_m2": 22.7}, "structure": {"cell": {"a": 9.977, "b": 4.22, "c": 7.396, "beta": 92.61}, "sites": [["Ca", "2a", 0, 0, 0], ["Ca", "4i", 0.3674, 0, 0.6419], ["Pd", "4i", 0.0834, 0, 0.6458], ["Au", "4i", 0.3043, 0, 0.133]], "relaxed_in": "r²SCAN", "starting_structure": "a calculated one from the Alexandria database"}, "ground_state": {"method": "r²SCAN", "program": "dft", "energy_above_hull_meV_per_atom": 109, "magnetic_order": "none"}, "notes_on_the_results": {"notes": ["The plasma frequency is 5.09 eV along b, 4.72 at 4° from [101] and 4.11 at 21° from [10−1], with a root mean square of 4.66. On their own k-mesh, these sums have 0.38 states per eV and atom at the Fermi level.", "The resistivity times λ is 14.2 × 10⁻¹⁶ Ω m² along b, 15.4 at 3° from [101] and 22.7 at 14° from [10−1], with a harmonic mean of 16.7."]}, "run_times": {"this_property": ["r²SCAN single point with band energies, 5 runs (7 atoms, 288 k-points): from 6 s (bands at 396 k-points) to 44 s (bands at 988 k-points) on 16 vCPUs, summing to 1.9 min.", "BoltzTraP2, band interpolation and Boltzmann transport, 3 runs (7 atoms, 4 bands): from 7 s (148 irreducible k-points) to 8 s (988 irreducible k-points) on 4 vCPUs (AMD EPYC), summing to 23 s.", "Together these used 32 vCPU-minutes."]}}